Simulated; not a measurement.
{"material": "amorphous Zr₃₉Ti₃₅Si₂₆ oxide", "nominal_atomic_percent": {"O": 66.67, "Si": 8.67, "Ti": 11.67, "Zr": 13.0}, "how_its_cells_were_made": "The learned potential PET-MAD-S 1.6 cooled 6 melts of about 100 atoms (starting temperature 3700 to 4300 K) at 82 to 96 K/ps, with its pressure corrected to DFT's, to 45% of their starting temperature, and then to 300 K in a few ps. VASP, in r²SCAN+rVV10 without spin, then relaxed each glass's atoms and volume at 0 K. Springs kept the hot anions from pairing. So fast a quench leaves more disorder than a real glass has, and the composition may really crystallise or unmix.", "cell": "Number 1 of 6. One cell's values scatter about the glass's.", "atoms_in_the_cell": {"O": 68, "Si": 9, "Ti": 12, "Zr": 13}, "structure": {"method": "A learned potential's quench, last relaxed in r²SCAN+rVV10 by our DFT code.", "cubic_cell_side_angstrom": 10.901, "positions_angstrom": {"O": [[6.6, 9.44, 5.31], [0.79, 3.15, 7.33], [10.75, 4.24, 9.23], [8.51, 8.04, 1.8], [3.43, 1.68, 7.87], [7.5, 7.97, 7.44], [2.79, 8.97, 7.36], [1.63, 6.19, 10.84], [1.04, 1.73, 9.54], [6.21, 7.49, 0.23], [0.66, 4.71, 5.33], [5.25, 3.08, 1.95], [7.54, 1.01, 4.33], [9.86, 6.04, 0.46], [4.43, 0.77, 2.75], [4.08, 9.35, 4.6], [10.62, 1.19, 5.97], [8.91, 2.74, 0.04], [10.83, 6.82, 8.95], [6.71, 1.31, 10.04], [10.88, 7.1, 4.42], [0.14, 8.41, 0.17], [9.15, 3.35, 5.54], [0.4, 9.02, 2.59], [8.4, 2.9, 2.72], [6.87, 5.02, 6.41], [4.84, 1.26, 5.65], [2.32, 10.25, 10.15], [2.43, 6.62, 5.37], [4.36, 3.8, 6.51], [9.74, 9.49, 4.69], [7.42, 4.26, 9.19], [4.82, 7.05, 5.69], [0.14, 0.06, 0.33], [5.31, 9.53, 8.44], [2.48, 3.83, 10.13], [8.74, 10.61, 6.76], [8.18, 10.17, 10.85], [4.02, 5.29, 0.78], [6.99, 2.44, 7.48], [9.55, 0.51, 2.4], [6.79, 5.54, 3.82], [0.27, 10.35, 8.5], [5.55, 10.05, 0.28], [2.62, 2.68, 1.98], [5.44, 6.01, 8.5], [5.13, 7.04, 2.54], [9.78, 5.08, 3.38], [0.32, 3.49, 1.17], [2.48, 5.64, 7.95], [1.45, 5.53, 2.85], [2.43, 2.31, 5.44], [7.43, 5.21, 1.21], [6.08, 9.29, 2.84], [1.3, 9.23, 5.18], [9.51, 5.76, 6.9], [7.04, 0.77, 1.76], [2.01, 0.12, 2.07], [4.13, 4.89, 3.88], [4.76, 3.73, 9.19], [4.0, 1.54, 0.15], [8.2, 7.26, 9.67], [8.09, 7.35, 4.94], [9.97, 8.38, 6.99], [3.95, 7.73, 9.66], [9.48, 2.03, 8.35], [0.31, 2.35, 3.67], [3.27, 8.66, 1.43]], "Si": [[0.91, 0.11, 9.78], [0.18, 6.84, 10.58], [3.78, 2.25, 6.37], [0.01, 2.73, 8.71], [0.13, 8.67, 4.14], [6.83, 0.15, 0.25], [0.32, 5.6, 3.96], [4.1, 1.97, 1.73], [8.15, 1.32, 2.82]], "Ti": [[3.09, 8.32, 5.67], [3.87, 5.45, 5.49], [6.19, 4.17, 7.82], [7.94, 2.54, 9.45], [1.77, 9.52, 1.21], [7.98, 6.85, 0.57], [3.54, 2.48, 9.56], [8.21, 8.96, 5.94], [5.14, 8.61, 1.43], [9.15, 7.16, 8.0], [0.66, 2.71, 5.38], [3.62, 9.33, 8.93]], "Zr": [[9.57, 9.63, 1.23], [0.67, 1.63, 1.94], [8.41, 1.69, 6.26], [10.82, 10.21, 6.56], [5.53, 5.0, 2.26], [6.15, 7.63, 4.21], [2.12, 4.61, 1.24], [3.67, 5.57, 9.57], [5.42, 10.89, 4.24], [8.35, 5.21, 5.08], [9.26, 4.15, 1.42], [0.59, 5.22, 7.56], [6.17, 7.78, 9.04]]}}, "density": {"method": "The volume that VASP's r²SCAN+rVV10 gave after the learned potential's quench.", "known_error": "It was 4% from the measured density (root mean square) in 45 oxide glasses and dense films.", "g_per_cm3": 3.97}, "thermal_conductivity": {"method": "Calculated by the harmonic theory of Allen and Feldman, in r²SCAN+rVV10 without spin, by our plane-wave PAW DFT code. That relaxed the cell's atoms again at its volume, to 0.003 eV/Å, and found its force constants by perturbation theory, at 500 eV and Γ. They were interpolated to 4×4×4 wavevectors, with the long-ranged forces of the Born charges. A mode's diffusivity sums its couplings to the others by the heat flux, and we gave that sum's delta function a Gaussian's standard deviation of 1.2 meV, which is four spacings of the lower half of the modes. The modes have Bose–Einstein statistics, and the structure is frozen at every temperature. Anharmonicity, the long free paths of sound waves, any electrons' heat and a film's interfaces are left out.", "known_error": "It usually reads low, and it failed its check on films. For about 55 bulk oxide glasses at room temperature, it gave a median 0.8 of the measured value, and 0.65 to 1.1 for eight in ten. About a quarter of those were measured as diffusivities, which we multiplied by our own heat capacities. For 19 oxide and nitride films the median was 0.8 too, but that range was 0.5 to 1.6, and it predicted the changes between one laboratory's films no better than assuming none. In–Zn and In–Ga–Zn oxides read 0.45 to 0.75, and no oxide of Hf or Zr could be checked. Other temperatures are nearly unchecked, and the cold values can be much lower still, as Si₃N₄'s was at 100 K.", "at_300_k_w_per_m_k": 0.865, "along_x_y_and_z_at_300_k_w_per_m_k": [0.855, 0.856, 0.883], "by_temperature_w_per_m_k": {"100 K": 0.423, "150 K": 0.59, "200 K": 0.711, "250 K": 0.799, "300 K": 0.865, "400 K": 0.951, "500 K": 1.0, "600 K": 1.03}}, "dielectric_response": {"method": "Perturbation theory in r²SCAN+rVV10 by our DFT code, on a shifted 2×2×2 mesh, with the ions' part from the harmonic modes at Γ. One soft mode can dominate that part in a cell.", "known_error": "These weren't themselves checked against measurements. In 356 oxide cells both constants were a median 2% above those of a method in VASP, whose static constant erred by about 25% against measured oxides. That one was 1.6 to 1.8 times too high for five of nine films with much La or Zr, and only 0.4 to 0.6 of the four highest measured constants, those of Nb₂O₅, SrTa₂O₆, LaLuO₃ and a bismuth borate.", "electronic_dielectric_constant": 3.98, "static_dielectric_constant": 14.3, "mean_born_charges_e": {"O": -2.29, "Si": 3.76, "Ti": 4.56, "Zr": 5.16}}, "run_times": ["r²SCAN+rVV10 relaxation, perturbation theory with a field and Allen–Feldman sums in our DFT code (102 atoms): 494 s on 16 vCPUs (AMD EPYC)."]}